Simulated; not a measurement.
{"formula": "BaSnS3", "space_group": "Pnma", "property": "point defect", "of": {"defect": "Al on Sn's site"}, "method": {"name": "HSE06 supercell at one k-point, with the atoms held where r²SCAN+rVV10 left them after a search in PBEsol, and corrected for its size", "program": "VASP 6.6.1, with our DFT code for the band gap and the permittivities, and pydefect 0.10.1 for the correction", "known_error": "Only two deep acceptors' levels were checked, which were 0.06 and 0.13 eV deeper than measured; it binds localised holes less deeply than our study in r²SCAN, by up to 2 eV in the widest gaps."}, "notes": ["Charges from +1 to −1 were calculated, in a supercell of 80 atoms whose images lie 11.6 Å apart. There, at one mean-value k-point, away from Γ, VASP relaxed nine defect structures with PBEsol, and then, with r²SCAN+rVV10, the best at each charge that the defect held. A relaxation stops, often at its first step in the second functional, once it is predicted to gain under 4 meV more in the first or 8 meV in the second, and that gain is counted. One that runs out of steps may have up to 50 meV left. The size correction (after Kumagai and Oba) uses a static permittivity of 12 to 20 by axis.", "VASP then ran HSE06 on four of the defect's structures and on the perfect cell, with the atoms held. Those are the states that were stable in r²SCAN or might become so, and the hybrid hasn't tested any other charge. The valence-band top is the perfect cell's highest level, moved by r²SCAN's step from its k-point to the true top, and the gap of 1.7 eV is HSE06's by our DFT code. These values leave out spin–orbit coupling, which hardly changes the ground state's gap.", "This Al has no valence electron left to give once the defect's charge is −1, so at +1 the further holes are on the host's atoms. Only the nearest neighbours are listed, so longer bonds may be left out.", "The remaining notes are on the crystal's structure and ground state.", "The gap in r²SCAN+rVV10 is typically 20 to 30% too narrow, by our tests."], "values": {"host_band_gap_eV": 1.69, "stable_charges": [1, -1], "transition_levels": [{"charges": "+1/-1", "above_valence_band_eV": 0.58, "below_conduction_band_eV": 1.11}]}, "structure": {"cell": {"a": 8.533, "b": 3.933, "c": 14.56}, "sites": [["Ba", "4c", 0.0775, 0.25, 0.174], ["Sn", "4c", 0.3322, 0.25, 0.9427], ["S", "4c", 0.21, 0.25, 0.7903], ["S", "4c", 0.3387, 0.25, 0.5025], ["S", "4c", 0.4719, 0.25, 0.1011]], "relaxed_in": "r²SCAN+rVV10", "starting_structure": "a calculated one from the Materials Project"}, "ground_state": {"method": "r²SCAN+rVV10", "program": "our DFT code", "energy_above_hull_meV_per_atom": 0, "magnetic_order": "none"}, "notes_on_the_results": {"notes": ["As the Fermi level rises through the gap, the defect's charge goes from +1 to −1. (+1/−1) lies 0.58 eV above the valence-band top and 1.11 eV below the conduction-band bottom. It takes more than one electron at once (negative U), and there the charge 0 lies 0.23 eV higher.", "Counting from the valence-band top, the study from r²SCAN+rVV10's energies, in the same gap, has (+1/0) at 0.46 eV; (0/−1) at 0.49 eV. That study's energy at a charge of 0 isn't plain r²SCAN's, whose self-interaction tends to spread a carrier. The trapped hole's energy is taken from its orbital, as calculated in the same structure without that carrier.", "At a charge of −1, it has 6 S at 2.30 to 2.57 Å, where Sn had 6 S at 2.45 to 2.66 Å. At a charge of +1, it has 6 S at 2.30 to 2.70 Å, where Sn had 6 S at 2.45 to 2.66 Å, and lies 0.5 Å off the site, and 2 S atoms have moved 0.7 to 0.9 Å towards the defect's site, and two S have formed a bond of 2.10 Å.", "With self-interaction taken out, the study in r²SCAN traps a hole 0.49 eV from the valence-band top, at a charge of 0. Methods can differ by half an eV or more on such a carrier, even on one structure."]}, "run_times": {"this_property": ["Our DFT code, r²SCAN single point, 2 runs (20 atoms): 16 s (20 k-points) and 21 s (84 k-points) on 4 vCPUs (AMD EPYC).", "Our DFT code, r²SCAN single point with band energies, 2 runs (20 atoms, 20 k-points): 7 s (bands at 25 k-points) and 12 s (bands at 46 k-points) on 16 vCPUs (AMD EPYC).", "Our DFT code, r²SCAN single point with band energies (20 atoms, 20 k-points, bands at 7 k-points): 9 s on 4 vCPUs (AMD EPYC).", "Our DFT code, HSE06 single point with band energies (20 atoms, 32 k-points, bands at 4 k-points): 2.7 min on 32 vCPUs (AMD EPYC).", "Our DFT code, r²SCAN single point with band energies (20 atoms, 42 k-points, bands at 4 k-points): 19 s on 4 vCPUs (AMD EPYC).", "Our DFT code, r²SCAN DFPT Γ-point phonons, permittivity and Born charges with their ground state (20 atoms, 48 k-points, further k-points of its own for the field's response): 87 s on 16 vCPUs (AMD EPYC).", "pydefect, finite-size charge corrections, 18 runs: 2 to 6 s each on 4 vCPUs (AMD EPYC), summing to 49 s.", "Its runs, timed or not, include those on the perfect crystal, and the semilocal search for the defect's structures."]}}